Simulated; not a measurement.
{"formula": "NbV2Al2", "space_group": "C2/m", "property": "optical response and colour of a metal", "method": {"name": "r²SCAN", "program": "dft", "known_error": "In our tests on 21 metals, its reflectance near 633 nm missed the measured one by 4 percentage points in the median, but by 19 to 28 in copper, TiN and AuAl₂, and in an earlier test by 38 in VN."}, "notes": ["The spectrum is that of independent particles, without local fields or spin–orbit coupling. The free electrons' damping isn't calculated, but taken as 0.1 eV. The transitions between bands are smeared by 0.1 eV, and their lifetimes, which would smooth peaks and dips, are left out.", "A reflectance is a flat surface's at normal incidence, and the colour is that of its mirror reflection in daylight. They and ε are means over polarisations. The film is free-standing and has that mean ε, and the sunlight is AM1.5G. The sphere is far smaller than the wavelength, and a value for a range is a mean over photon energy.", "These are the figures of the magnetic order that is given, and can change much with that order. The plasma energy and colour can be far off if the moments are false.", "The lowest plasmon is taken as the first energy at which ε₁ rises through zero with an ε₂ under 2, or under 5 if that zero is sharp. The strongest peak of energy loss can lie far higher. Over 8 eV ε₁ often grazes zero, so the plasmon can be many eV wide, and another zero could have counted. Its energy hasn't been tested against measurement."], "caution": "The crystal's structure or ground state is in some doubt; see the notes after the results.", "values": {"unscreened_plasma_energy_of_free_electrons_eV": 3.3, "least_unscreened_plasma_energy_over_polarisations_eV": 2.43, "polarisation_of_plasmon_and_onset": "in the direction in which the crystal conducts best", "lowest_plasmon_eV": 18.67, "interband_onset_eV": null, "reflectance_percent": {"450 nm": 53, "550 nm": 52, "633 nm": 55, "650 nm": 55}, "permittivity_at_633_nm": {"ε1": 1.7, "ε2": 23}, "interband_ε2": {"0.5 eV": 69, "0.75 eV": 57, "1 eV": 45, "1.25 eV": 31, "1.5 eV": 30, "2 eV": 23, "3 eV": 19, "5 eV": 9.3}, "colour_CIELAB": {"L*": 78, "a*": 2, "b*": 0, "C*": 2}, "sunlight_absorbed_by_an_opaque_piece_percent": 42, "daylight_through_a_10_nm_film_percent": 21, "width_of_hyperbolic_range_eV": 0.0, "absorption_of_a_small_sphere_in_water_um2_per_um3": {"400 to 700 nm": 12, "700 to 1350 nm": 4.5}, "mean_interband_ε2_from_800_to_2500_nm": 45}, "structure": {"cell": {"a": 9.427, "b": 3.284, "c": 6.738, "beta": 133.1}, "sites": [["Nb", "2a", 0, 0, 0], ["V", "4i", 0.3917, 0, 0.6126], ["Al", "4i", 0.1826, 0, 0.7751]], "relaxed_in": "r²SCAN", "starting_structure": "a calculated one from the Alexandria database"}, "ground_state": {"method": "r²SCAN", "program": "dft", "energy_above_hull_meV_per_atom": 129, "magnetic_order": "antiferromagnetic", "kind_of_order_is_decided_in_this_method": false}, "notes_on_the_results": {"notes": ["The free electrons' plasma energy is 3.30 eV (4.1 along b, 3.1 perpendicular to the ab plane and 2.4 along a). The plasmon is given for light polarised in the direction in which the crystal conducts best. That polarisation's ε₁ first rises through zero at 1.39 eV, but with an ε₂ of 27 that is too damped to count as a plasmon. The lowest zero that is sharp, or has little loss, is the plasmon at 18.67 eV.", "For light polarised in the direction in which the crystal conducts best, the ε₂ of the transitions between bands is already over 1 at 0.3 eV, the lowest energy that is looked at, so no onset is given. A clear window, in which it stays under 1 just above the plasmon, is looked for only where the plasmon lies under 5 eV.", "At 633 nm, by axis, ε is −3.9 + 27i at 28° from c, 3.8 + 23i along b and 5.3 + 20i at 15° from a. Depending on the polarisation, the reflectance runs from 50 to 61%, a contrast of 10 points by the unrounded values.", "The absorption of a small sphere of it in water has no strong, clear peak between 0.5 and 5 eV, but rises to 58 μm² per μm³ by 5 eV. The sphere's plasmon needs ε₁ near −3.5 and a small ε₂.", "From 1.57 eV to 3.18 eV, ε₁ is negative for one polarisation and positive for another, and that is the widest of several such stretches. But to count as hyperbolic it has to be larger in size than ε₂ in both, and no such range is 0.05 eV wide. Within that stretch it comes nearest at 2.96 eV, where ε is −3.5 + 18i at 59° from c and 5.6 + 21i at 16° from a.", "The remaining notes are on the crystal's structure and ground state.", "The magnetic order is undecided, since the lowest states are too close to rank with confidence. Only some starts reach its moments, and DFT often gives such a metal moments that the real one lacks, so this one's may not be real."]}, "run_times": {"this_property": ["r²SCAN single point with independent-particle optics (5 atoms, 1,176 k-points, 63 bands, k·p interpolation between the k-points, spin-polarised): 67 s on 16 vCPUs (AMD EPYC)."]}}